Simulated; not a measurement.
{"material": "amorphous Si₄₅Y₃₅B₂₀ oxynitride with 20% N", "nominal_atomic_percent": {"B": 7.79, "N": 12.21, "O": 48.85, "Si": 17.52, "Y": 13.63}, "how_its_cells_were_made": "The learned potential PET-MAD-S 1.6 cooled 6 melts of about 100 atoms (starting temperature 3900 to 4400 K) at 110 to 120 K/ps, with its pressure corrected to DFT's, to 45% of their starting temperature, and then to 300 K in a few ps. VASP, in r²SCAN+rVV10 without spin, then relaxed each glass's atoms and volume at 0 K. Springs kept the hot anions from pairing. So fast a quench leaves more disorder than a real glass has, and the composition may really crystallise or unmix.", "caution": "Some of these results are doubtful; see the notes after them.", "cells": 6, "density": {"method": "The volume that VASP's r²SCAN+rVV10 gave after the learned potential's quench.", "known_error": "It was 4% from the measured density (root mean square) in 45 oxide glasses and dense films.", "g_per_cm3": 3.52}, "thermal_conductivity": {"method": "Calculated by the harmonic theory of Allen and Feldman, in r²SCAN+rVV10 without spin, by our plane-wave PAW DFT code. That relaxed each cell's atoms again at its volume, to 0.003 eV/Å, and found its force constants by perturbation theory, at 500 eV and Γ. They were interpolated to 4×4×4 wavevectors, with the long-ranged forces of the Born charges. A mode's diffusivity sums its couplings to the others by the heat flux, and we gave that sum's delta function a Gaussian's standard deviation of 1.4 meV, which is four spacings of the lower half of the modes. The modes have Bose–Einstein statistics, and the structure is frozen at every temperature. Anharmonicity, the long free paths of sound waves, any electrons' heat and a film's interfaces are left out.", "known_error": "It usually reads low, and it failed its check on films. For about 55 bulk oxide glasses at room temperature, it gave a median 0.8 of the measured value, and 0.65 to 1.1 for eight in ten. About a quarter of those were measured as diffusivities, which we multiplied by our own heat capacities. For 19 oxide and nitride films the median was 0.8 too, but that range was 0.5 to 1.6, and it predicted the changes between one laboratory's films no better than assuming none. In–Zn and In–Ga–Zn oxides read 0.45 to 0.75, and no oxide of Hf or Zr could be checked. Other temperatures are nearly unchecked, and the cold values can be much lower still, as Si₃N₄'s was at 100 K.", "numerical_tests": "In tests on three to fourteen oxide cells each, other k-points, a higher cutoff or HSE06 moved the value at 300 K by under 2%. Twice the atoms moved Al₂O₃'s by 2%, and SiO₂'s by −1 ± 8%. VASP's force constants, with our own sum, agreed within 3% in two cells.", "cautions": ["Some of these results are doubtful; see the notes after them."], "at_300_k_w_per_m_k": 0.701, "its_standard_error_over_the_cells": 0.02, "by_cell_at_300_k_w_per_m_k": {"1": 0.726, "2": 0.693, "3": 0.604, "4": 0.732, "5": 0.72, "6": 0.731}, "thermal_diffusivity_at_300_k_mm2_per_s": 0.344, "by_temperature_w_per_m_k": {"100 K": 0.39, "150 K": 0.516, "200 K": 0.6, "250 K": 0.658, "300 K": 0.701, "400 K": 0.759, "500 K": 0.795, "600 K": 0.818}, "notes_on_the_results": {"cautions": ["In cell 5, some interpolated modes away from Γ are imaginary, and are left out."]}}, "minimum_thermal_conductivity": {"method": "Cahill and Pohl's formula, for comparison, with the speeds of sound from Voigt's averages of VASP's r²SCAN+rVV10 elastic constants. For those a learned potential proposed how the ions follow a strain.", "known_error": "For about 75 oxides and nitrides, the value at 300 K was a median 1.0 times the measured one, and 0.7 to 1.6 for eight in ten. Such cells' Young's moduli average about a fifth under the measured ones, so the speeds are probably a tenth low.", "longitudinal_and_transverse_speeds_km_per_s": [5.82, 3.08], "at_300_k_w_per_m_k": 1.0, "at_high_temperature_w_per_m_k": 1.2}, "thermodynamics": {"method": "Our harmonic sums over the same r²SCAN+rVV10 modes of our DFT code, at constant volume.", "known_error": "They weren't checked against measurements. They leave out anharmonicity, expansion, the glass transition and the configurational entropy.", "heat_capacity_j_per_g_k": {"100 K": 0.224, "150 K": 0.341, "200 K": 0.437, "250 K": 0.515, "300 K": 0.579, "400 K": 0.673, "500 K": 0.735, "600 K": 0.778}, "vibrational_entropy_at_300_k_j_per_k_and_mole_of_atoms": 15.8, "zero_point_energy_mev_per_atom": 95.3}, "vibrations": {"method": "Our sums over the same harmonic r²SCAN+rVV10 modes and Allen–Feldman diffusivities of our DFT code, with the cells pooled. A participation ratio is 1 where all atoms share a mode's energy equally.", "known_error": "They weren't checked against measurements. In four cells of various glasses, VASP's wavenumbers agreed within about 5 cm⁻¹ (root mean square). So small a cell describes the lowest band poorly, and overstates a localised mode's participation ratio.", "columns": ["per cent of the modes", "their mean diffusivity in mm²/s", "per cent of the conductivity at 300 K", "their mean participation ratio at Γ", "per cent of the infrared intensity at Γ, by the Born charges of every cell"], "by_wavenumber_per_cm": {"0 to 100": [6.3, 0.754, 21.6, 0.25, 0.6], "100 to 200": [15.3, 0.494, 33.0, 0.33, 3.1], "200 to 300": [14.0, 0.335, 19.1, 0.39, 6.2], "300 to 400": [11.5, 0.247, 10.4, 0.38, 5.6], "400 to 500": [10.3, 0.216, 7.0, 0.35, 7.6], "500 to 600": [8.4, 0.177, 4.0, 0.28, 6.1], "600 to 700": [5.7, 0.108, 1.3, 0.19, 3.9], "700 to 800": [5.3, 0.109, 1.0, 0.18, 6.3], "800 to 900": [5.4, 0.105, 0.8, 0.14, 11.4], "900 to 1000": [6.3, 0.142, 0.9, 0.13, 14.7], "1000 to 1100": [5.0, 0.164, 0.6, 0.12, 12.3], "1100 to 1200": [2.5, 0.109, 0.2, 0.06, 5.4], "1200 to 1300": [1.4, 0.067, 0.0, 0.04, 4.2], "1300 to 1400": [1.3, 0.115, 0.0, 0.04, 6.1], "1400 to 1500": [0.6, 0.065, 0.0, 0.03, 2.5], "1500 to 1600": [0.2, 0.047, 0.0, 0.02, 0.9], "1700 to 1800": [0.1, 0.039, 0.0, 0.02, 0.9], "1800 to 1900": [0.2, 0.046, 0.0, 0.02, 1.4], "1900 to 2000": [0.1, 0.044, 0.0, 0.02, 0.7]}}, "dielectric_response": {"method": "Perturbation theory in r²SCAN+rVV10 by our DFT code, on a shifted 2×2×2 mesh, with the ions' part from the harmonic modes at Γ. One soft mode can dominate that part in a cell, so these are medians over every cell.", "known_error": "These weren't themselves checked against measurements. In 356 oxide cells both constants were a median 2% above those of a method in VASP, whose static constant erred by about 25% against measured oxides. That one was 1.6 to 1.8 times too high for five of nine films with much La or Zr, and only 0.4 to 0.6 of the four highest measured constants, those of Nb₂O₅, SrTa₂O₆, LaLuO₃ and a bismuth borate.", "electronic_dielectric_constant": 3.13, "static_dielectric_constant": 9.82, "mean_born_charges_e": {"B": 2.13, "N": -2.25, "O": -1.94, "Si": 3.2, "Y": 3.66}}, "notes_on_the_results": {"caution": ["In these cells, as last relaxed in r²SCAN+rVV10 by our DFT code, boron has only two neighbours within 2 Å at 7 of 47 sites. The learned potential's fast quench often leaves such atoms, which a real glass needn't have. In r²SCAN+rVV10, cells with them typically have a harmonic mode at 1,800 to 2,100 cm⁻¹, which cells without them lack."]}, "run_times": ["r²SCAN+rVV10 relaxation, perturbation theory with a field and Allen–Feldman sums in our DFT code, 6 runs (98 to 103 atoms): 314 to 468 s each on 16 vCPUs (AMD EPYC)."]}